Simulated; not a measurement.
{"formula": "Nb2MoB6", "space_group": "P6/mmm", "property": "optical response and colour of a metal", "method": {"name": "r²SCAN", "program": "dft", "known_error": "In our tests on 21 metals, its reflectance near 633 nm missed the measured one by 4 percentage points in the median, but by 19 to 28 in copper, TiN and AuAl₂, and in an earlier test by 38 in VN."}, "notes": ["The spectrum is that of independent particles, without local fields or spin–orbit coupling. The free electrons' damping isn't calculated, but taken as 0.1 eV. The transitions between bands are smeared by 0.1 eV, and their lifetimes, which would smooth peaks and dips, are left out.", "A reflectance is a flat surface's at normal incidence, and the colour is that of its mirror reflection in daylight. They and ε are means over polarisations. The film is free-standing and has that mean ε, and the sunlight is AM1.5G. The sphere is far smaller than the wavelength, and a value for a range is a mean over photon energy.", "These are the figures of the magnetic order that is given, and can change much with that order. The plasma energy and colour can be far off if the moments are false.", "The lowest plasmon is taken as the first energy at which ε₁ rises through zero with an ε₂ under 2, or under 5 if that zero is sharp. The strongest peak of energy loss can lie far higher. Over 8 eV ε₁ often grazes zero, so the plasmon can be many eV wide, and another zero could have counted. Its energy hasn't been tested against measurement."], "caution": "The crystal's structure or ground state is in some doubt; see the notes after the results.", "structure": {"cell": {"a": 5.314, "c": 3.343}, "sites": [["Nb", "2c", "1/3", "2/3", 0], ["Mo", "1a", 0, 0, 0], ["B", "6k", 0.3316, 0, 0.5]], "relaxed_in": "r²SCAN", "starting_structure": "a calculated one from the Alexandria database"}, "values": {"unscreened_plasma_energy_of_free_electrons_eV": 5.89, "least_unscreened_plasma_energy_over_polarisations_eV": 5.76, "polarisation_of_plasmon_and_onset": "none, as they are those of the mean ε", "lowest_plasmon_eV": 23.75, "interband_onset_eV": null, "reflectance_percent": {"450 nm": 68, "550 nm": 70, "633 nm": 69, "650 nm": 69}, "permittivity_at_633_nm": {"ε1": -14, "ε2": 23}, "interband_ε2": {"0.5 eV": 247, "0.75 eV": 68, "1 eV": 34, "1.25 eV": 24, "1.5 eV": 20, "2 eV": 23, "3 eV": 7.6, "5 eV": 9.3}, "plasmonic_quality_−ε1/ε2_at_633_nm": 0.59, "colour_CIELAB": {"L*": 87, "a*": -2, "b*": 1, "C*": 3}, "sunlight_absorbed_by_an_opaque_piece_percent": 25, "daylight_through_a_10_nm_film_percent": 19, "width_of_hyperbolic_range_eV": 0.0, "absorption_of_a_small_sphere_in_water_um2_per_um3": {"400 to 700 nm": 16, "700 to 1350 nm": 3.0}, "mean_interband_ε2_from_800_to_2500_nm": 59}, "ground_state": {"method": "r²SCAN", "program": "dft", "energy_above_hull_meV_per_atom": 70, "magnetic_order": "antiferromagnetic", "kind_of_order_is_decided_in_this_method": false}, "notes_on_the_results": {"notes": ["The free electrons' plasma energy is 5.89 eV (5.8 across c and 6.1 along c). The mean ε₁ first rises through zero at 3.65 eV, but with an ε₂ of 6.0 that is too damped to count as a plasmon. The lowest zero that is sharp, or has little loss, is the plasmon at 23.75 eV.", "Up to 8 eV, the mean ε₂ of the transitions between bands has a local peak of 10 at 6.8 eV. It is already over 1 at 0.3 eV, the lowest energy that is looked at, so no onset is given. A clear window, in which it stays under 1 just above the plasmon, is looked for only where the plasmon lies under 5 eV.", "At 633 nm, depending on the polarisation, it reflects 68% across c and 70% along c, a contrast of 2 points.", "Between 0.5 and 5 eV, a small sphere of it in water absorbs with its most prominent peak at 3.34 eV, where its cross-section for each volume is 57 μm² per μm³ and ε is −2.3 + 5.2i for the polarisation that absorbs most. The sphere's plasmon needs ε₁ near −3.5 and a small ε₂.", "From 3.54 eV to 3.89 eV, ε₁ is negative for one polarisation and positive for another, and that is the widest of several such stretches. But to count as hyperbolic it has to be larger in size than ε₂ in both, and no such range is 0.05 eV wide. Within that stretch it comes nearest at 3.69 eV, where ε is 1.4 + 5.6i across c and −1.8 + 7.0i along c.", "The remaining notes are on the crystal's structure and ground state.", "The magnetic order is undecided, since the lowest states are too close to rank with confidence. DFT often gives a metal weak moments that the real one lacks, so this one's may not be real."]}, "run_times": {"this_property": ["r²SCAN single point with independent-particle optics (18 atoms, 750 k-points, 150 bands, k·p interpolation between the k-points, spin-polarised): 2.1 min on 16 vCPUs (AMD EPYC)."]}}